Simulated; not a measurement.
{"formula": "Cs3CoI5", "space_group": "Pnma", "property": "effective masses", "method": {"name": "r²SCAN+U+rVV10 without spin–orbit coupling or phonons, as the bare bands' conductivity masses, averaged over each edge's carriers at 300 K", "program": "The DFT code and BoltzTraP2 26.3.1"}, "notes": ["A carrier's mass is the harmonic mean over directions.", "The distance to the next band is the least at one k-point, among the states within 0.1 eV of the edge.", "Spin–orbit coupling on its heavy atoms can change the masses markedly.", "The moments are held in their order, which a real crystal may have lost at 300 K. Another order, even of nearly the same energy, can halve or double a heavy mass.", "Values are capped at 50 mₑ. A heavier mass is only rough, and the interpolation's noise can make it far too light.", "These masses can depend strongly on the U, and with the same U two codes differed by a quarter in one of our tests. Real carriers in such a crystal may hop as small polarons, which are left out.", "Coordinates of k are in the reciprocal axes of the conventional cell.", "The remaining notes are on the crystal's structure and ground state.", "In our tests on five chlorides and bromides, the gap in r²SCAN with a U was up to 1.5 eV too narrow.", "With spin–orbit coupling a gap in r²SCAN+U+rVV10 is usually too narrow, so it needn't be nearer the real one than the gap without.", "r²SCAN+U+rVV10 can choose the wrong magnetic order, or give one to a crystal that really has none."], "caution": "Some of these results are doubtful; see the notes after them.", "values": {"electron_mass_mₑ": 43, "electron_masses_by_direction_mₑ": {"along b": 18, "along a": "over 50", "along c": "over 50"}, "electron_density_of_states_mass_mₑ": 13, "effective_density_of_conduction_states_at_300_K_per_cm3": 1.1e+21, "conduction_bottom_at": "zone-boundary point k = (0, 0.5, 0.5)", "distance_to_the_next_conduction_band_of_its_spin_eV": 0.0, "hole_mass_mₑ": 4.6, "hole_masses_by_direction_mₑ": {"along c": 2.1, "along a": 5.8, "along b": "over 50"}, "hole_density_of_states_mass_mₑ": 3.9, "effective_density_of_valence_states_at_300_K_per_cm3": 2e+20, "valence_top_at": "Γ", "distance_to_the_next_valence_band_of_its_spin_eV": 0.0}, "structure": {"cell": {"a": 9.863, "b": 11.608, "c": 14.484}, "sites": [["Cs", "4c", 0.0842, 0.25, 0.0469], ["Cs", "8d", 0.0784, 0.0129, 0.3267], ["Co", "4c", 0.1876, 0.25, 0.6051], ["I", "4c", 0.1396, 0.25, 0.7821], ["I", "4c", 0.3258, 0.25, 0.264], ["I", "4c", 0.4652, 0.25, 0.9921], ["I", "8d", 0.1913, 0.5578, 0.0629]], "relaxed_in": "r²SCAN+U+rVV10 (U = 2.3 eV on Co)", "starting_structure": "a measured one from the Crystallography Open Database"}, "ground_state": {"method": "r²SCAN+U+rVV10", "program": "dft", "energy_above_hull_meV_per_atom": 0, "magnetic_order": "antiferromagnetic"}, "notes_on_the_results": {"notes": ["Electrons, whose edge lies at the zone-boundary point k = (0, 0.5, 0.5): 17.5 mₑ along b, 88 along a and 850 along c, with a harmonic mean of 43.2. Their density-of-states mass, with all bands and valleys, is 12.7 mₑ. At the edge's own wavevector, the next band of its spin lies 0.02 eV higher. Among the states within 0.1 eV of the edge, that vertical distance falls to zero.", "Holes, whose edge lies at Γ: 2.13 mₑ along c, 5.76 along a and 79 along b, with a harmonic mean of 4.58. Their density-of-states mass, with all bands and valleys, is 3.94 mₑ. At the edge's own wavevector, the next band of its spin lies 0.12 eV lower. Among the states within 0.1 eV of the edge, that vertical distance falls to zero.", "The remaining notes are on the crystal's structure and ground state.", "The ground state's band edges weren't searched for again with spin–orbit coupling, so its gap with that may be too wide."], "on_the_method": {"known_error": "We have no test on magnets or on bands as narrow as its electrons' and holes', whose masses depend strongly on the functional and the U, and whose real carriers often hop as small polarons."}}, "run_times": {"this_property": ["r²SCAN+U+rVV10 single point with band energies, 7 runs (36 atoms, 24 k-points, spin-polarised): from 71 s (bands at 12 k-points) to 25 min (bands at 160 k-points) on 16 vCPUs, summing to 89 min.", "BoltzTraP2, band interpolation and Boltzmann transport (36 atoms, 40 bands, 179 irreducible k-points): 4 s on 4 vCPUs (AMD EPYC).", "Together these used 24 vCPU-hours."]}}